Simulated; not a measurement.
{"formula": "AgMgF3", "space_group": "R-3c", "property": "Seebeck coefficient against doping and temperature", "of": {"carriers": "holes"}, "method": {"name": "Boltzmann equation at a constant relaxation time, on HSE06's bands with spin–orbit coupling, as our own script fitted them to its levels and r²SCAN's", "program": "The DFT code and BoltzTraP2 26.3.1", "known_error": "In our only tests with gaps over 1 eV in r²SCAN, on three oxides and TiCoSb, whose gaps reach 2.2 eV, it fell short of all 14 measured coefficients, typically by a third."}, "notes": ["BoltzTraP2 interpolated the bands from 108 k-points that symmetry leaves distinct, and misses further points near the edges by about 2 meV.", "Each mass is that of one parabolic band with as many holes and the same conductivity or Seebeck coefficient.", "The values without an axis are for grains of all orientations side by side.", "While one sign of carrier conducts, the coefficient depends on how the relaxation time changes with energy, and not on its length. The second set of values has scattering in proportion to the density of states, which in doped crystals missed measurements by more, nearly always falling short, and sometimes had the wrong sign.", "Doping only moves the Fermi level in the static crystal's bands, which is crude at 10²¹ per cm³. Phonon drag and polarons are left out, and whether the crystal can be so doped or so heated isn't calculated.", "The remaining notes are on the crystal's structure and ground state.", "r²SCAN puts Cu's and Ag's filled d levels too high, so such a compound's gap is typically 1 to 2 eV too narrow, and can close."], "caution": "Some of these results are doubtful; see the notes after them.", "structure": {"cell": {"a": 5.527, "c": 13.507}, "sites": [["Ag", "6a", 0, 0, 0.25], ["Mg", "6b", 0, 0, 0], ["F", "18e", 0.4398, 0, 0.25]], "relaxed_in": "r²SCAN", "starting_structure": "a calculated one from the Materials Project"}, "values": {"net_doping_per_cm3": [1e+18, 1e+19, 1e+20, 1e+21], "seebeck_coefficient_microvolt_per_K": {"300 K": [867, 669, 470, 273], "600 K": [920, 722, 523, 325], "900 K": [949, 751, 552, 354]}, "seebeck_coefficient_with_scattering_by_density_of_states_microvolt_per_K": {"300 K": [836, 638, 440, 248], "600 K": [910, 712, 514, 316], "900 K": [943, 744, 546, 348]}, "seebeck_coefficient_by_axis_microvolt_per_K": {"a": {"300 K": [869, 671, 472, 275], "600 K": [917, 718, 520, 321], "900 K": [941, 742, 544, 345]}, "c": {"300 K": [850, 652, 454, 257], "600 K": [949, 751, 553, 357], "900 K": [1005, 806, 608, 411]}}, "conductivity_over_relaxation_time_1e18_per_ohm_m_s": {"300 K": [0.0035, 0.035, 0.35, 3.4], "600 K": [0.0025, 0.025, 0.25, 2.5], "900 K": [0.002, 0.02, 0.2, 1.9]}, "conductivity_over_relaxation_time_by_axis_1e18_per_ohm_m_s": {"a": {"300 K": [0.0047, 0.047, 0.47, 4.6], "600 K": [0.0034, 0.034, 0.34, 3.3], "900 K": [0.0026, 0.026, 0.26, 2.5]}, "c": {"300 K": [0.0011, 0.011, 0.11, 1.0], "600 K": [0.00078, 0.0078, 0.077, 0.76], "900 K": [0.00075, 0.0075, 0.075, 0.75]}}, "fermi_level_below_the_valence_band_top_eV": {"300 K": [-0.21, -0.15, -0.09, -0.03], "600 K": [-0.46, -0.34, -0.22, -0.1], "900 K": [-0.73, -0.55, -0.38, -0.2]}, "conductivity_mass_in_electron_masses": {"300 K": [8.1, 8.1, 8.1, 8.3], "600 K": [11, 11, 11, 11], "900 K": [14, 14, 14, 15]}, "seebeck_mass_in_electron_masses": {"300 K": [18, 18, 18, 18], "600 K": [14, 14, 14, 13], "900 K": [11, 11, 11, 11]}, "highest_power_factor_over_relaxation_time_1e10_W_per_m_K2_s": {"300 K": 25, "600 K": 26, "900 K": 24}, "doping_at_that_power_factor_per_cm3": {"300 K": 1e+21, "600 K": 1e+21, "900 K": 1e+21}, "seebeck_coefficient_at_that_power_factor_microvolt_per_K": {"300 K": 273, "600 K": 325, "900 K": 354}, "gap_of_these_bands_eV": 4.14}, "ground_state": {"method": "r²SCAN", "program": "dft", "energy_above_hull_meV_per_atom": 0, "magnetic_order": "none"}, "notes_on_the_results": {"notes": ["The holes are so heavy that they may hop rather than move in bands, which the calculation assumes.", "The bands are r²SCAN's, corrected by a fit to HSE06's own levels at 51 k-points. Near the edges the fit misses a point that is left out of it by about 1 meV, on average.", "The bands have a gap of 4.14 eV, against a gap of 2.63 eV in r²SCAN with spin–orbit coupling.", "Within 0.3 eV of their top, the valence bands have maxima at the zone-boundary point k = (0, 0.5, 1) (3 valleys, shared by 2 bands), at the zone-boundary point k = (0, 0.5, 1) (3 valleys, 0.13 eV lower), at the zone-boundary point k = (0, 0.5, 1) (3 valleys, 0.18 eV lower), at the zone-boundary point k = (0, 0, 1.5) (one valley, 0.20 eV lower) and further off at other points. Here k is in the reciprocal axes of the conventional cell. Valleys with a barrier of under 15 meV between them count as one.", "The highest power factor is sought among the dopings of 10¹⁷ to 10²¹ per cm³ that give the coefficient the carriers' own sign, and leave the Fermi level within 0.5 eV of the gap. At 300, 600 and 900 K it is still rising at one of those limits.", "The remaining notes are on the crystal's structure and ground state.", "Learned potentials relaxed some other structures of this formula and put them higher, and DFT didn't calculate them, so one may still be lower."]}, "run_times": {"this_property": ["r²SCAN+SOC single point with band energies, 3 runs (10 atoms, 4×4×4 k-mesh): from 6 s (bands at 22 k-points) to 10 s (bands at 44 k-points) on 16 vCPUs (AMD EPYC), summing to 25 s.", "r²SCAN+SOC single point with band energies, 2 runs (10 atoms, 4×4×4 k-mesh): 11 s (bands at 6 k-points) and 16 s (bands at 20 k-points) on 4 vCPUs (AMD EPYC).", "Gaussian-process model of a hybrid's correction to the bands, 3 runs: 1 to 2 s each on 4 vCPUs (Intel Xeon), summing to 5 s.", "HSE06+SOC single point with band energies, 2 runs (10 atoms, 3×3×3 k-mesh, light settings): 52 s (bands at 20 k-points) and 54 s (bands at 25 k-points) on 16 vCPUs (AMD EPYC).", "BoltzTraP2, band interpolation and Boltzmann transport (10 atoms, 11 bands, 108 irreducible k-points): 10 s on 4 vCPUs (Intel Xeon).", "BoltzTraP2, band interpolation and search for valleys (10 atoms, 11 bands, 108 irreducible k-points): 3 s on 4 vCPUs (Intel Xeon).", "Together these used 38 vCPU-minutes."]}}